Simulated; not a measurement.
{"formula": "CdIn2GeAs4", "space_group": "I-42m", "property": "surface energy and band edges", "of": {"face": "(1 0 1)", "terminations": ["As, with In at 0.56 Å beneath it as cut", "Cd, with As at 0.78 Å beneath it as cut"]}, "method": {"name": "r²SCAN+rVV10 on a slab", "program": "dft"}, "notes": ["The cut breaks 5.0 Cd–As (2.65 Å) and 5.0 In–As (2.63 Å) bonds per nm², for the two new faces together.", "The slab's two sides differ, so its energy and stress are their means, and any pair of numbers is in the order of the terminations.", "The slab is bare and stoichiometric. A learned potential (PET-OMat) chose its cut."], "caution": "Some of these results are doubtful; see the notes after them.", "values": {"mean_surface_energy_J_per_m2": null, "ionisation_energy_eV": null, "electron_affinity_eV": null}, "structure": {"cell": {"a": 6.024, "c": 11.69}, "sites": [["Cd", "2a", 0, 0, 0], ["In", "4d", 0, 0.5, 0.25], ["Ge", "2b", 0, 0, 0.5], ["As", "8i", 0.235, 0.235, 0.3811]], "relaxed_in": "r²SCAN+rVV10", "starting_structure": "a calculated one from the Alexandria database", "slab": {"atoms": 32, "thickness_A": 21.4, "surface_cell": {"a": 6.02, "b": 7.23, "gamma": 114.6}}}, "ground_state": {"method": "r²SCAN+rVV10", "program": "dft", "energy_above_hull_meV_per_atom": 6, "magnetic_order": "none"}, "notes_on_the_results": {"notes": ["As cut, the slab seems to have an electric field inside, from a polar cut or from charge that passes between its sides, and it wasn't relaxed. Another termination of this face needn't have one. Such a field tilts a slab's levels, and makes its energy depend on its thickness. So its figures are unreliable, and none is given as a value.", "The remaining notes are on the crystal's structure and ground state.", "In r²SCAN+rVV10, a gap as narrow as this crystal's is often half the real one, or less."], "on_the_method": {"known_error": "None applies, since it gives no value."}}, "run_times": {"this_property": ["The learned potential PET-OMat, first guess at the structure, which DFT may not use (8 atoms): 8 s on 4 vCPUs (AMD EPYC).", "The learned potential PET-OMat, screening and relaxations of candidate slabs, 3 runs (at most 128 atoms): from 69 s (1 face) to 5.8 min (13 faces) on 16 vCPUs, summing to 8.2 min.", "r²SCAN+rVV10 single point, 16 runs: from 20 s (16 atoms, 96 k-points) to 4.5 min (32 atoms, 72 k-points, cell with vacuum) on 16 vCPUs (Intel Xeon), summing to 24 min.", "r²SCAN+rVV10 single point, 5 runs: from 23 s (24 atoms, 9 k-points, cell with vacuum) to 68 s (16 atoms, 105 k-points) on 4 vCPUs (Intel Xeon), summing to 3.2 min.", "r²SCAN+rVV10 single point (8 atoms, 128 k-points): 10 s on 4 vCPUs (AMD EPYC).", "r²SCAN+rVV10 single point (24 atoms, 16 k-points, cell with vacuum): 23 s on 16 vCPUs (AMD EPYC).", "r²SCAN+rVV10 relaxation in a fixed cell (24 atoms, 16 k-points, cell with vacuum, 5 steps): 3.3 min on 4 vCPUs (Intel Xeon Platinum 8375C).", "r²SCAN+rVV10 relaxation in a fixed cell, 5 runs (cell with vacuum): from 57 s (32 atoms, 16 k-points, 2 steps) to 2.9 min (48 atoms, 8 k-points, 6 steps) on 16 vCPUs (Intel Xeon), summing to 9.1 min.", "r²SCAN+rVV10 single point with band energies, 3 runs (cell with vacuum): from 36 s (32 atoms, 25 k-points, bands at 16 k-points) to 5.0 min (64 atoms, 15 k-points, bands at 14 k-points) on 16 vCPUs (Intel Xeon), summing to 7.4 min.", "r²SCAN+rVV10 single point with band energies, 2 runs (8 atoms, bands at 1 k-point): 11 s (75 k-points) and 13 s (5×5×5 k-mesh) on 4 vCPUs (Intel Xeon).", "HSE06 single point (8 atoms, 75 k-points): 18 s on 16 vCPUs (AMD EPYC).", "HSE06 single point with band energies (8 atoms, 75 k-points, bands at 3 k-points): 41 s on 16 vCPUs (Intel Xeon).", "HSE06 single point, 3 runs (cell with vacuum): from 96 s (24 atoms, 9 k-points) to 11 min (48 atoms, 6 k-points) on 16 vCPUs (Intel Xeon), summing to 15 min.", "Together these used 18 vCPU-hours.", "These runs were for 5 cuts of its faces together."]}}